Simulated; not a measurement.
{"title": "A matched pair for the selective deposition of Co: CoCp(CO)₂, with AcOH as the inhibitor, on Ru(0001) and on SiOCH", "precursor": "CoCp(CO)₂ [dicarbonyl(cyclopentadienyl)cobalt]", "inhibitor": "AcOH [acetic acid]", "co-reactant": "H₂ [hydrogen]", "series": ["Selective deposition: each precursor, after AcOH [acetic acid], on two surfaces. The first is bare Ru(0001), and the second is methylated amorphous SiO₂ (a model of SiOCH), with 2.8 Si–CH₃ and 1.4 OH per nm²", "Selective deposition: CoCp(CO)₂ [dicarbonyl(cyclopentadienyl)cobalt], after each inhibitor, on two surfaces. The first is bare Ru(0001), and the second is methylated amorphous SiO₂ (a model of SiOCH), with 2.8 Si–CH₃ and 1.4 OH per nm²"], "method": "Plane-wave PAW DFT, on periodic slabs. Learned potentials quenched any glass and proposed the poses and paths, and r²SCAN+rVV10 refined the lowest, so it gives the structures, bond lengths and charges. The other functionals' energies are single points on those structures, with hybrids only where the slab has a gap. A lower pose or path may exist, and only a few sorts of first reaction were searched. On a layer those were up to three sorts at what is left of the surface, and one attack on the inhibitor.", "known_errors": "Such calculations failed our test of whether they predict a measured selectivity. A kinetic rule, which we fixed beforehand, turned their energies into a call of growth on one surface, on the other, or with no selectivity. It was right for 22 of 50 published cases (44%), where always saying “no selectivity” is right for 25. Of the 25 selective cases it got 6 and had 3 backwards, and it called 9 of the other 25 selective. Where all the functionals agreed it was right for 19 of 38. On 24 further cases it got 11, as does that same guess. This tests the slabs, the energies and that rule together, and says nothing of any one energy's accuracy. The simpler comparisons of rates that are given here weren't tested themselves, and neither they nor the methods' agreement should be read as a forecast of whether or where a film grows. Each surface is one small, ideal patch, which is taken to stay as it is. A rate is that of the most reactive site that was found, however scarce, so a face with few such sites can seem as reactive as one with many. Steps, grain boundaries, dirt, later reactions, the precursor's decomposition in the gas and the growth of nuclei are left out, so a ratio of first steps' rates isn't a film's selectivity. This method's transition states missed our check against measurements: r²SCAN+rVV10 put 18 of 19, mostly of small molecules on silicon and metals, lower against the gas than experiments do, and was off by 0.38 eV on average (76% of their mean size, or 3.7 decades in a rate at 250 °C), and rev-vdW-DF2 by 0.30 eV (59%). A second check judged r²SCAN+rVV10's mean errors by pass marks that we fixed beforehand. Its measurements are mostly of small molecules, and its desorptions mostly of weakly bound ones, near 200 K. The 55 free-energy barriers to desorption from metals were 22% off, mostly too high, which passes, but is no better than guessing one value for all (rev-vdW-DF2 was 30% off, mostly too low, and misses). Without Au and Ag r²SCAN+rVV10's error is 32%, which would miss. The 31 on bare oxides and graphite were 18% off, which passes (rev-vdW-DF2 was 29% off, and misses). The 20 prefactors of desorption were 1.5 decades off, mostly too high, which only just passes, but is no better than guessing one value for all. The 16 free-energy barriers to a first reaction on metals were 26% off, mostly too low, which misses (rev-vdW-DF2 was 26% off, mostly too low, and misses). The 14 free-energy barriers to a layer's decomposition on metals were 51% off, mostly too high, which misses, and is no better than guessing one value for all (rev-vdW-DF2 was 50% off, and misses). The worst was four times too high, in a perfect layer that left its fragments no free site, and 3 more layers gave no value. The 10 chances that a precursor reacts at a collision were 4.2 decades off, too high in 8, which misses, and is no better than guessing one value for all (rev-vdW-DF2 was 4.0 decades off, too high in 8, and misses). About half of those references are our estimates from the dose that saturates a face, whereas the calculation is for its best site. The 12 chances that H₂ or CH₄ reacts at a collision with a metal were 1.6 decades off, too high in 12, which passes (rev-vdW-DF2 was 1.0 decades off, too high in 10, and passes). The 43 full layers' densities were 27% off, which misses. On metals the outcome was right for 42 of 43 molecules that react on heating, and 18 of 27 that leave whole, which misses. Another 5 of its slowest cases hadn't ended. No rate was checked for a precursor of Mo, Ru or Hf, on a native oxide, or for any precursor on a layer. The SiOCH slab may not be in its lowest form. ", "definitions": "Energies are electronic ones, in eV, with no zero-point term. A binding energy, a top and a reaction energy count from the surface and the molecule apart, and are negative where they lie lower. A reaction's top is its highest saddle, or what stands in for one, and its products may lie higher still. Its barrier is that top above the whole molecule's bound state, as it's given. No barrier was searched between that state and the gas or a path's start, so the desorption barrier is taken as the binding's size. A reaction's values are those of the site where its path was followed, and its product may lie lower at another. A table of the fastest reaction's rates takes each method's own fastest at each temperature. But on a layer each reaction's way in from the gas was followed too, and gives the top where it's the harder step. A layer's loss counts from the intact layer, with any co-reactant apart. It's that of one of the better-held molecules, so a weaker one may go sooner, and the last ones later. A method that has no value for it is given r²SCAN+rVV10's in the fates. Those and the uptakes are a freshly dosed layer's, before any co-reactant. A star marks what is bound to the surface, and ·H a molecule or ligand that has taken up a hydrogen.", "rates": {"about": "Rates are by transition-state theory, from each named method's energies on r²SCAN+rVV10's structures, with a value for each temperature. The spread is the range of the methods' logarithms. rev-vdW-DF2 and optB88-vdW are close kin, so their agreement shows little. Gases are ideal, with their translation, rigid rotation, symmetry number and spin. Calculated vibrations are r²SCAN+rVV10's harmonic ones, of the whole molecule and of the surface's light atoms that it engages. A small imaginary one counts as real, and any under 50 cm⁻¹ is raised to that. Estimated vibrations come from a rule of ours, which turns a gas's rigid motions into soft vibrations and is fitted to calculated ones, so their prefactors are only typical ones. On 919 calculated states, most of them outside that fit, it misses the free energy's thermal part by 12% on average (about 13-fold in a rate at 280 °C), and by far more with bulky ligands, so it's shifted to match a like calculated state where there is one. For a bulky precursor that is bonded or reacting on an insulator's layer, that shift instead comes from fits of ours to how tightly its structure is held, made on about 4,000 calculated states. With each face left out in turn, they miss those states' thermal part by 5% on average (about threefold in a rate at 250 °C). They're less sure in the most crowded states, and at a top that is no saddle. On a conductor's layer the same fits are used, and are less sure, since they were made on insulators. They're corrected there by half of their mean miss on the clean face, for that precursor or else for others. Every site is taken to cover 0.2 nm², to match the calculated one, to ignore its neighbours and to trap each molecule that strikes it while it's empty. Desorption follows from that by detailed balance. “At once” marks a constant over kT/h, about 10¹³ s⁻¹, where this theory fails and no spread is given. A reaction's rate is how fast an unreacted site is converted for good, if that were its only reaction. A product can fall back until its by-product leaves, or until a further step uses it up, which is assumed to take a second. Only the time that a site spends unreacted is counted, so a rate can exceed that step's. A reaction with no barrier, whose product lies below the bound molecule, is taken straight from the gas, with no wait as that molecule, so its rate is an upper limit. A layer's group that leaves as a molecule counts as lost only once it's in the gas. An H atom that splits off an arriving molecule on a metal is assumed not to return. The rate includes the wait for a molecule, so it can't exceed the collisions, and methods that all reach that limit may still differ on the barrier. Tunnelling, other conformers and a weakly bound molecule's free gliding are left out, so the spread isn't the whole error. These are single steps on an ideal face, and not rates of growth.", "celsius": [150, 250, 350], "pressures_Pa": {"precursor": 10, "inhibitor": 100, "co-reactant": 100}}, "surfaces": {"Ru(0001)": {"is": "bare Ru(0001)", "work_function_eV": {"r²SCAN+rVV10": 5.15}}, "SiOCH": {"is": "methylated amorphous SiO₂ (a model of SiOCH), with 2.8 Si–CH₃ and 1.4 OH per nm²", "note": "This is one patch of 1.5 nm² of one glass, whose sites differ from each other and from other patches'. It has strained small rings, and hollows about 5 Å deep. Its methyls are all on top, where a real low-k film also has them inside, and often pores.", "slab's_band_edges_from_the_vacuum_eV": {"r²SCAN+rVV10": {"highest_filled": -7.73, "lowest_empty": -1.43}, "HSE06-D3(BJ)": {"highest_filled": -8.57, "lowest_empty": -1.24}}}}, "precursor_on_the_clean_surfaces": {"Ru(0001)": {"cell": "1.01 nm², 64 atoms before the gas, 3×3 k-points and 540 eV", "whole_molecule": {"held_by": "6 bonds between its C and the face's Ru, 3 bonds between its Co and the face's Ru and 2 bonds between its O and the face's Ru", "shortest_distances_Å": {"its C to the face's Ru": 2.12, "its Co to the face's Ru": 2.62, "its O to the face's Ru": 2.16}, "its_most_stretched_bond": "Co–C, by 11%", "bader_charge_of_the_bound_molecule_e": -0.98, "binding_energy_eV": {"r²SCAN+rVV10": -3.85, "rev-vdW-DF2": -3.34, "optB88-vdW": -3.14, "spread": "0.71 eV (18%)"}, "vibrations": "calculated", "desorption": {"log10_prefactor_per_second_at_250_C": 19.5, "log10_rate_constant_per_second": {"r²SCAN+rVV10": [-26.2, -17.4, -11.5], "rev-vdW-DF2": [-20.0, -12.5, -7.4], "optB88-vdW": [-17.7, -10.6, -5.8], "spread": [8.5, 6.8, 5.7]}}}, "fastest_reaction_by_r²SCAN+rVV10_at_250_C": {"equation": "CoCp(CO)₂ → Co(C₅H₅)(CO)* + CO*", "doubts": ["Some of these results are doubtful; see the notes after them."], "sort": "scission of its Co–CO bond", "bader_charge_of_the_gas's_atoms_at_its_end_e": -0.82, "reaction_energy_eV": {"r²SCAN+rVV10": -4.2, "rev-vdW-DF2": -3.73, "optB88-vdW": -3.6, "spread": "0.60 eV (14%)"}, "vibrations": "calculated", "notes_on_the_results": {"doubts": ["No barrier was found on the path to its product, so its rate is an upper limit."]}}, "other_reactions": [{"equation": "CoCp(CO)₂ → C₇H₄CoO₂* + H*, by C–H scission", "doubts": ["Some of these results are doubtful; see the notes after them."], "r²SCAN+rVV10": {"reaction_energy_eV": -3.81}, "notes_on_the_results": {"doubts": ["Another proposed path, which might be lower, came to nothing in DFT."]}}]}, "SiOCH": {"cell": "1.45 nm², 109 atoms before the gas, 1×1 k-points and 540 eV", "whole_molecule": {"held_by": "no bond or hydrogen bond, going by distances", "shortest_distances_Å": {"its C to the face's H": 2.5}, "bader_charge_of_the_bound_molecule_e": 0.03, "binding_energy_eV": {"r²SCAN+rVV10": -0.75, "rev-vdW-DF2": -0.63, "optB88-vdW": -0.94, "HSE06-D3(BJ)": -0.82, "ωB97M-V": -0.81, "spread": "0.31 eV (41%)"}, "vibrations": "calculated", "desorption": {"log10_prefactor_per_second_at_250_C": 17.6, "log10_rate_constant_per_second": {"r²SCAN+rVV10": [10.1, 11.5, 12.5], "rev-vdW-DF2": [11.4, 12.6, "at once"], "optB88-vdW": [7.8, 9.7, 10.9], "HSE06-D3(BJ)": [9.2, 10.8, 11.9], "ωB97M-V": [9.3, 10.9, 11.9], "spread": [3.6, 2.9, null]}}}, "fastest_reaction_by_r²SCAN+rVV10_at_250_C": {"equation": "O–H* + CoCp(CO)₂ → O–Co(CO)₂* + CpH", "sort": "exchange of its C₅H₅ with the face's O–H", "lengths_at_its_top_Å": {"O–H, parting": 1.38, "H–C, forming": 1.28, "Co–O, forming": 1.88}, "reaction_energy_with_the_by_product_in_the_gas_eV": {"r²SCAN+rVV10": 1.64, "rev-vdW-DF2": 1.52, "optB88-vdW": 1.27, "HSE06-D3(BJ)": 1.38, "ωB97M-V": 1.47, "spread": "0.37 eV (23%)"}, "desorption_barrier_of_the_by_product_eV": {"r²SCAN+rVV10": 0.84, "rev-vdW-DF2": 0.72, "optB88-vdW": 0.83, "HSE06-D3(BJ)": 0.71, "ωB97M-V": 0.82, "spread": "0.13 eV (15%)"}, "vibrations": "calculated", "log10_prefactor_per_second_at_250_C": 12.6}, "other_reactions": [{"equation": "CoCp(CO)₂ → Co(C₅H₅)(CO)* + CO", "r²SCAN+rVV10": {"reaction_energy_with_the_by_product_in_the_gas_eV": 1.65}}]}}, "inhibitor_on_the_clean_surfaces": {"Ru(0001)": {"cell": "1.01 nm², 64 atoms before the gas, 3×3 k-points and 540 eV", "whole_molecule": {"held_by": "1 bond between its O and the face's Ru", "shortest_distances_Å": {"its O to the face's Ru": 2.15}, "its_most_stretched_bond": "O–H, by 4%", "bader_charge_of_the_bound_molecule_e": -0.04, "binding_energy_eV": {"r²SCAN+rVV10": -1.11, "rev-vdW-DF2": -0.92, "optB88-vdW": -0.95, "spread": "0.19 eV (17%)"}, "vibrations": "calculated", "desorption": {"log10_prefactor_per_second_at_250_C": 16.7, "log10_rate_constant_per_second": {"r²SCAN+rVV10": [4.2, 6.6, 8.2], "rev-vdW-DF2": [6.4, 8.4, 9.7], "optB88-vdW": [6.1, 8.1, 9.5], "spread": [2.2, 1.8, 1.5]}}}, "fastest_reaction_by_r²SCAN+rVV10_at_250_C": {"equation": "AcOH → OAc* + H*, by O–H scission", "doubts": ["Some of these results are doubtful; see the notes after them."], "sort": "scission of its O–H bond", "lengths_at_its_top_Å": {"O–H, parting": 1.25}, "bader_charge_of_the_gas's_atoms_at_its_end_e": -0.89, "vibrations": "calculated and estimated", "log10_prefactor_per_second_at_250_C": 12.8, "notes_on_the_results": {"doubts": ["Its reaction energy is that of a lower form of the product, to which no way was calculated."]}}, "other_reactions": [{"equation": "AcOH → C₂H₃O₂* + H*, by C–H scission", "doubts": ["Some of these results are doubtful; see the notes after them."], "notes_on_the_results": {"doubts": ["Its reaction energy is that of a lower form of the product, to which no way was calculated."]}}]}, "SiOCH": {"cell": "1.45 nm², 109 atoms before the gas, 1×1 k-points and 540 eV", "doubts": ["Some of these results are doubtful; see the notes after them."], "whole_molecule": {"held_by": "1 hydrogen bond between its O and the face's H and 1 hydrogen bond between its H and the face's O", "shortest_distances_Å": {"its O to the face's H": 1.76, "its H to the face's O": 1.98}, "bader_charge_of_the_bound_molecule_e": 0.01, "binding_energy_eV": {"r²SCAN+rVV10": -0.85, "rev-vdW-DF2": -0.79, "optB88-vdW": -0.95, "HSE06-D3(BJ)": -0.86, "ωB97M-V": -0.85, "spread": "0.16 eV (19%)"}, "vibrations": "calculated", "desorption": {"log10_prefactor_per_second_at_250_C": 17.1, "log10_rate_constant_per_second": {"r²SCAN+rVV10": [8.2, 9.9, 11.1], "rev-vdW-DF2": [8.9, 10.5, 11.5], "optB88-vdW": [7.0, 8.9, 10.2], "HSE06-D3(BJ)": [8.1, 9.9, 11.0], "ωB97M-V": [8.2, 9.9, 11.1], "spread": [1.9, 1.6, 1.3]}}}, "fastest_reaction_by_r²SCAN+rVV10_at_250_C": {"equation": "OH* + AcOH → OAc* + H₂O", "sort": "condensation of its O–H with the face's O–H group", "lengths_at_its_top_Å": {"O–H, parting": 1.18, "Si–O, parting": 1.8, "H–O, forming": 1.21, "Si–O, forming": 1.83}, "reaction_energy_with_the_by_product_in_the_gas_eV": {"r²SCAN+rVV10": 0.08, "rev-vdW-DF2": 0.09, "optB88-vdW": 0.02, "HSE06-D3(BJ)": 0.06, "ωB97M-V": 0.04, "spread": "0.07 eV"}, "desorption_barrier_of_the_by_product_eV": {"r²SCAN+rVV10": 0.4, "rev-vdW-DF2": 0.36, "optB88-vdW": 0.4, "HSE06-D3(BJ)": 0.39, "ωB97M-V": 0.37, "spread": "0.04 eV (10%)"}, "vibrations": "calculated", "log10_prefactor_per_second_at_250_C": 11.6}, "other_reactions": [{"equation": "AcOH → OAc* + H*, by O–H scission, opening one of the face's Si–O bonds", "notes_on_the_results": {"doubts": ["At 250 °C its product mostly falls back."]}}], "notes_on_the_results": {"doubts": ["The search for poses also met a reacted state (AcOH → C₂H₄O₂(CH₃)*, with what it took from the face in brackets) at about -1.0 eV in r²SCAN+rVV10, below the bound molecule and every product on the surface that is given. No path to it is given, so the molecule may be held more firmly than these values and rates suggest."]}}}, "inhibitor_layers": {"Ru(0001)": {"form": "a layer of C₂H₃O₂ from AcOH, held by O–Ru bonds (AcOH → C₂H₃O₂* + ½ H₂)", "molecules_in_the_cell": 12, "molecules_per_nm2": 7.6, "height_Å": 4.6, "bonds_to_the_face": {"O–Ru": {"for_each_molecule": 2.0, "mean_Å": 2.08}}, "share_of_the_face_hidden_from_above": 0.99, "widest_opening_from_above_Å": 0.4, "widest_opening_with_one_missing_Å": 2.1, "energy_of_adding_the_first_eV": {"r²SCAN+rVV10": -1.55, "rev-vdW-DF2": -1.35, "optB88-vdW": -1.44, "spread": "0.20 eV (13%)"}, "loss_by_heat": {"equation": "C₂H₃O₂* → C₂H₃O* + O*", "doubts": ["An acid's layer on a metal may also decompose by C–H scission, which wasn't searched, and so may go far sooner than this.", "Some of these results are doubtful; see the notes after them."], "reaction_energy_eV": {"r²SCAN+rVV10": 2.07, "rev-vdW-DF2": 2.01, "optB88-vdW": 2.04, "spread": "0.06 eV (3%)"}, "vibrations": "calculated and estimated", "log10_rate_of_crossing_its_top_per_molecule_per_second": {"r²SCAN+rVV10": [-19.1, -12.9, -8.7], "rev-vdW-DF2": [-18.3, -12.3, -8.2], "optB88-vdW": [-19.3, -13.0, -8.8], "spread": [1.0, 0.7, 0.6]}, "notes_on_the_results": {"doubts": ["By r²SCAN+rVV10 at 250 °C its product mostly falls back, so its rate of crossing is an upper limit on its decomposing by this path.", "In C₂H₃O₂* → C₂H₃O* + O* nothing was followed to the gas. Its products lie where the path ended, which may be far above their lowest places. So the molecule may decompose nearly as fast as it crosses that top."]}}, "loss_by_H₂": {"equation": "C₂H₃O₂* + H₂ → AcOH + H*", "doubts": ["Some of these results are doubtful; see the notes after them."], "reaction_energy_with_the_by_product_in_the_gas_eV": {"r²SCAN+rVV10": 1.78, "rev-vdW-DF2": 1.55, "optB88-vdW": 1.76, "spread": "0.23 eV (13%)"}, "vibrations": "calculated", "notes_on_the_results": {"doubts": ["This is of H₂'s binding. The face has rearranged under the bound molecule, in that 1 of its Ru–O bonds parted. The binding includes that, and no barrier to it was searched for."]}}}, "SiOCH": {"form": "a layer of C₂H₃O₂ from AcOH, held by O–Si bonds, in place of some of the face's OH (AcOH + OH* → C₂H₃O₂* + H₂O)", "doubts": ["Some of these results are doubtful; see the notes after them."], "molecules_in_the_cell": 1, "molecules_per_nm2": 0.7, "height_Å": 2.2, "bonds_to_the_face": {"O–Si": {"for_each_molecule": 1.0, "mean_Å": 1.66}}, "share_of_the_face_hidden_from_above": 0.12, "widest_opening_from_above_Å": 12.2, "face's_protons_left_in_the_cell": {"O–H": 1}, "energy_of_adding_the_first_eV": {"r²SCAN+rVV10": 0.01, "rev-vdW-DF2": 0.06, "optB88-vdW": -0.03, "HSE06-D3(BJ)": 0.01, "ωB97M-V": -0.04, "spread": "0.10 eV"}, "loss_by_H₂": {"equation": "C₂H₃O₂* + H₂ → AcOH + H*", "reaction_energy_with_the_by_product_in_the_gas_eV": {"r²SCAN+rVV10": 1.08, "rev-vdW-DF2": 0.92, "optB88-vdW": 1.07, "HSE06-D3(BJ)": 0.93, "ωB97M-V": 1.06, "spread": "0.16 eV (15%)"}, "vibrations": "calculated"}, "notes_on_the_results": {"doubts": ["The layer that we call full hides 12% of the face, not counting the face's own groups, and has an opening 12.2 Å wide. Molecules in another form might fill that."]}}}, "precursor_on_a_full_layer": {"Ru(0001)": {"cell": "1.57 nm², with 184 atoms in the slab and its layer, 2×2 k-points and a cutoff of 540 eV", "whole_molecule": {"held_by": "no bond or hydrogen bond, going by distances", "shortest_distances_Å": {"its H to an inhibitor's H": 2.42}, "height_of_its_Co_above_the_undisturbed_layer's_highest_heavy_atom_Å": 3.5, "bader_charge_of_the_bound_molecule_e": 0.0, "binding_energy_eV": {"r²SCAN+rVV10": -0.48, "rev-vdW-DF2": -0.37, "optB88-vdW": -0.57, "spread": "0.20 eV (42%)"}, "vibrations": "estimated", "desorption": {"log10_rate_constant_per_second": {"r²SCAN+rVV10": [12.8, "at once", "at once"], "rev-vdW-DF2": ["at once", "at once", "at once"], "optB88-vdW": [11.8, 12.8, "at once"]}}}, "fastest_reaction_by_r²SCAN+rVV10_at_250_C": {"equation": "[C₂H₃O₂]* + CoCp(CO)₂ → [C₂H₃O₂]Co(C₅H₅)(CO)* + CO, where the inhibitor's group is in square brackets", "doubts": ["Some of these results are doubtful; see the notes after them."], "sort": "an attack at a lone pair of the inhibitor's O", "lengths_at_its_top_Å": {"Co–C, parting": 2.31, "Co–O, forming": 1.96}, "reaction_energy_with_the_by_product_in_the_gas_eV": {"r²SCAN+rVV10": 1.79, "rev-vdW-DF2": 1.83, "optB88-vdW": 1.63, "spread": "0.20 eV (11%)"}, "desorption_barrier_of_the_by_product_eV": {"r²SCAN+rVV10": 0.1, "rev-vdW-DF2": 0.1, "optB88-vdW": 0.16, "spread": "0.06 eV (60%)"}, "vibrations": "estimated", "log10_prefactor_per_second_at_250_C": 11.7, "notes_on_the_results": {"doubts": ["The single point of the reaction's top lies 0.06 eV below the run that made its structure, so the two are probably in different electronic states."]}}}, "SiOCH": {"cell": "1.45 nm², with 114 atoms in the slab and its layer, 1×1 k-points and a cutoff of 540 eV", "whole_molecule": {"held_by": "no bond or hydrogen bond, going by distances", "shortest_distances_Å": {"its H to the face's O": 2.43}, "height_of_its_Co_above_the_undisturbed_layer's_highest_heavy_atom_Å": -1.5, "bader_charge_of_the_bound_molecule_e": 0.02, "binding_energy_eV": {"r²SCAN+rVV10": -0.73, "rev-vdW-DF2": -0.59, "optB88-vdW": -0.93, "HSE06-D3(BJ)": -0.77, "ωB97M-V": -0.82, "spread": "0.34 eV (47%)"}, "vibrations": "estimated", "desorption": {"log10_prefactor_per_second_at_250_C": 17.2, "log10_rate_constant_per_second": {"r²SCAN+rVV10": [9.8, 11.3, 12.2], "rev-vdW-DF2": [11.5, 12.6, "at once"], "optB88-vdW": [7.4, 9.3, 10.6], "HSE06-D3(BJ)": [9.4, 10.9, 11.9], "ωB97M-V": [8.7, 10.4, 11.5], "spread": [4.1, 3.3, null]}}}, "fastest_reaction_by_r²SCAN+rVV10_at_250_C": {"equation": "CoCp(CO)₂ → Co(C₅H₅)(CO)* + CO", "sort": "loss of its CO to the gas", "lengths_at_its_top_Å": {"Co–C, parting": 2.7, "Co–O, forming": 2.1}, "reaction_energy_with_the_by_product_in_the_gas_eV": {"r²SCAN+rVV10": 1.62, "rev-vdW-DF2": 1.67, "optB88-vdW": 1.43, "HSE06-D3(BJ)": 1.31, "ωB97M-V": 0.97, "spread": "0.70 eV (43%)"}, "desorption_barrier_of_the_by_product_eV": {"r²SCAN+rVV10": 0.23, "rev-vdW-DF2": 0.23, "optB88-vdW": 0.33, "HSE06-D3(BJ)": 0.26, "ωB97M-V": 0.25, "spread": "0.10 eV (43%)"}, "vibrations": "estimated", "log10_prefactor_per_second_at_250_C": 12.7}, "other_reactions": [{"equation": "O–H* + CoCp(CO)₂ → O–Co(CO)₂* + CpH", "r²SCAN+rVV10": {"reaction_energy_with_the_by_product_in_the_gas_eV": 2.2}}, {"equation": "[C₂H₃O₂]* + CoCp(CO)₂ → [C₂H₃O₂]Co(C₅H₅)(CO)* + CO, where the inhibitor's group is in square brackets", "r²SCAN+rVV10": {"reaction_energy_with_the_by_product_in_the_gas_eV": 1.44}}]}}, "precursor_on_a_layer_with_one_molecule_missing": {"SiOCH": "The cell holds one molecule, so this is the clean surface."}, "run_times": {"about": "Measured hours of all the calculations that this pair draws on, most of which other records share. A card is a GPU.", "programs": ["dft", "dft", "PET-MAD-S 1.6.0", "dft-python", "simple-dftd3 1.7"], "r²SCAN+rVV10": {"core_hours": 2506.51, "card_hours": 0.59}, "rev-vdW-DF2": {"core_hours": 325.38}, "optB88-vdW": {"core_hours": 317.34}, "HSE06-D3(BJ)": {"core_hours": 48.06, "card_hours": 0.1}, "ωB97M-V": {"core_hours": 420.74, "card_hours": 0.19}, "searches, and other runs": {"core_hours": 1375.8, "card_hours": 0.28}}}